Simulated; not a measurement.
{"formula": "BaBiF7", "space_group": "Pa-3", "property": "band gap under pressure", "method": {"name": "r²SCAN, from cells of slightly less and more volume with the shape and atoms relaxed, at 0 K", "program": "dft", "known_error": "In our tests of r²SCAN on nine mostly stiff crystals without moments, the gap's dE/d ln V was on average 1.0 eV from the measured one and its dE/dP 7 meV per GPa, though a soft crystal's error per GPa can be many times that."}, "notes": ["The slopes leave out spin–orbit coupling, which can change them.", "The remaining notes are on the crystal's structure and ground state.", "The gap of a halide in r²SCAN is typically 25 to 35% too narrow, by our tests."], "values": {"gap_slope_with_pressure_meV_per_GPa": 22.6, "gap_slope_with_log_volume_eV": -1.15, "least_direct_gap_slope_with_log_volume_eV": -1.19, "hydrostatic_bulk_modulus_GPa": 50.6}, "structure": {"cell": {"a": 10.051}, "sites": [["Ba", "4a", 0, 0, 0], ["Ba", "4b", 0.5, 0.5, 0.5], ["Bi", "8c", 0.2225, 0.2225, 0.2225], ["F", "8c", 0.3396, 0.3396, 0.3396], ["F", "24d", 0.0466, 0.1158, 0.2552], ["F", "24d", 0.097, 0.1268, 0.7729]], "relaxed_in": "r²SCAN", "starting_structure": "a guess, made by putting other elements into another crystal's structure, and relaxing or resizing it with learned potentials"}, "ground_state": {"method": "r²SCAN", "program": "dft", "energy_above_hull_meV_per_atom": 0, "band_gap_eV": 2.84, "band_gap_with_spin_orbit_eV": 2.88, "magnetic_order": "none"}, "notes_on_the_results": {"notes": ["With 2% less and more volume (steps of 0.02 in ln V), and the shape and atoms relaxed, the pressure changes by +1.08 and −0.94 GPa, which is a bulk modulus of 50.6 GPa.", "The r²SCAN gap changes by +24 meV when squeezed and by −21 meV when stretched, so dE/d ln V is −1.15 eV and dE/dP is 22.6 meV per GPa.", "The least direct gap changes by +25 meV when squeezed and by −22 meV when stretched, so its dE/d ln V is −1.19 eV and its dE/dP is 23.5 meV per GPa."]}, "run_times": {"this_property": ["r²SCAN relaxation in a fixed cell, 3 runs (72 atoms, 54 k-points): from 19 s (1 step) to 83 s (5 steps) on 16 vCPUs, summing to 2.9 min.", "r²SCAN single point with band energies, 3 runs (72 atoms, 3×3×3 k-mesh, bands at 26 k-points): 29 s to 1.8 min each on 16 vCPUs, summing to 2.8 min.", "Together these used 91 vCPU-minutes."]}}